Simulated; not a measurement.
{"material": "amorphous SiO₂/largely crystalline HfO₂ with an oxide layer of 50% Hg and 50% La", "family": "dipole layers between amorphous silica and largely crystalline hafnia", "design": {"dopant": "La", "codopant": "Hg", "share": 50}, "added_cations_1e14_per_cm2": {"Hg": 3.63, "La": 3.63}, "method": "Learned potentials made this structure. NEP89 quenched the two films, and PET-MAD relaxed them, and then, with every mass set to 25 u, melted the middle of the stack at 5000 K, held it at 3200 K for 4.5 ps, cooled it to 1400 K in 9 ps and then to 100 K, and relaxed it. r²SCAN at 500 eV (PAW, Γ point, dipole correction) then relaxed it for up to 12 steps, towards 0.12 eV/Å. Atoms tagged 0 stayed where the potentials put them, and those tagged 2 moved as one body. The undoped stacks' and crystalline oxides' values were calculated beforehand in the DFT code, with the same PAW files. A threshold shift is the vacuum step of a blank, which is the same stack with a layer of HfO₂, less this stack's.", "check_against_measurements": "This method missed its check: for six elements, differences between mean shifts were 0.32 V off, where 0.25 was allowed and predicting no change gives 0.44. That supports a large change's direction, and not its size. The other quantities are unchecked. No measured shift was compared for Hg.", "limits": "There is no silicon channel, gate metal or fixed charge, and the layer was put at the interface by hand. The potentials have no explicit long-range electrostatics. PET-MAD's energies favour large dipoles more than r²SCAN's do, so it probably exaggerates differences between layers. The slab's free faces can set its gap. The melt's height is fixed by an assumed volume for each oxide, which the added thickness mostly repeats.", "note": "This is one small glass. Its step scatters from glass to glass by 0.6 to 1.2 V, depending on the layer, so only the mean of many is a prediction. A state's shares are as the DFT code divides it among the atoms, and another division would give other shares.", "zero_of_the_shifts": "The blank only adds HfO₂ to HfO₂, which should shift nothing, yet its vacuum step lies 0.26 ± 0.05 V from that of the stack with no layer, for an unknown cause. So the zero of these shifts is unsure by about that much, and those from the blank were mostly more negative than the measured ones.", "r2SCAN": {"vacuum_step_hafnia_less_silica_eV": -0.003, "slab_gap_eV": 1.915, "highest_filled_state_shares": {"O": 0.95, "Si": 0.0, "Hf": 0.05, "La": 0.0, "Hg": 0.0}, "lowest_empty_state_shares": {"O": 0.44, "Si": 0.02, "Hf": 0.02, "La": 0.02, "Hg": 0.5}, "threshold_shift_V": -1.858, "largest_force_left_eV_per_angstrom": 0.242, "dopants": {"Hg": {"effective_coordination_number": 2.6, "oxygen_bond_angstrom": 2.091, "share_of_its_oxygens_on_Si": 0.58, "share_of_its_oxygens_on_Hf": 0.5}, "La": {"effective_coordination_number": 4.1, "oxygen_bond_angstrom": 2.351, "share_of_its_oxygens_on_Si": 0.41, "share_of_its_oxygens_on_Hf": 0.76}}, "Si_O_Si_bridges": 40, "oxygens_on_one_Si": 16, "O_O_bonds": 0}, "structure_from_the_learned_potentials": {"cell_angstrom": [10.5, 10.5, 29.0], "elements": "O O O O Si O Si O O O O O Si O O Si Si Si O Si Si O O O Si O Si O O Si O O O Si O O O O O Si Si O O Si O O O O O Si Si O O O O O O Si Si O Si O O O Si Si O O Si O O Si O Hf Hf O O O O O O O O O O O O Hf O O Hf Hf O O O Hf Hf O O Hf O Hf Hf O Hf Hf Hf Hf O O Hf O Hf O O O O O O O O O O Hf O O O O Hf Hf Hf Hf O O O O Hf O Hf O O Hf O O O O La O O La Hg Hg Hg La Hg O La O O O O O", "tags": "010011110010000101000110111100010010000011101100100010111111000110101101212112222211122112221222111211121121112222121111211121222112122222212111111111111111111111", "positions_angstrom": [[7.958, 3.794, 7.623], [6.309, 8.446, 9.93], [5.118, 6.359, 5.323], [9.864, 5.05, 6.072], [3.125, 9.154, 9.599], [0.517, 3.009, 9.503], [2.802, 3.63, 11.218], [6.234, 0.448, 12.321], [9.252, 0.925, 7.774], [0.346, 1.408, 5.641], [6.025, 5.84, 10.811], [6.62, 9.999, 7.637], [1.799, 3.466, 8.585], [5.679, 4.941, 7.412], [5.818, 0.955, 5.464], [9.441, 8.856, 15.633], [1.825, 1.175, 6.319], [6.877, 7.184, 10.804], [1.164, 7.209, 6.53], [4.845, 2.131, 6.015], [5.746, 4.946, 5.779], [6.28, 3.576, 9.711], [8.447, 1.507, 12.687], [1.703, 10.051, 6.324], [0.659, 9.732, 10.958], [5.653, 8.929, 15.784], [9.147, 5.519, 13.339], [8.004, 5.751, 14.448], [5.318, 7.782, 7.652], [0.31, 5.913, 7.104], [3.46, 8.271, 5.978], [4.252, 4.232, 11.581], [8.858, 8.914, 8.803], [5.643, 9.071, 8.586], [2.244, 10.097, 10.571], [2.117, 8.838, 8.403], [7.311, 4.863, 5.314], [4.976, 3.59, 5.263], [1.847, 2.175, 7.607], [2.095, 8.552, 6.804], [9.537, 7.601, 9.401], [7.585, 8.731, 19.333], [7.808, 0.62, 10.076], [9.296, 1.217, 6.145], [8.401, 8.732, 14.371], [3.057, 3.551, 9.559], [4.357, 10.012, 8.904], [9.771, 6.56, 8.129], [8.381, 6.863, 10.246], [6.4, 3.652, 8.096], [5.002, 7.804, 6.052], [8.697, 2.614, 5.569], [0.273, 8.166, 10.381], [8.28, 0.032, 5.595], [10.319, 0.231, 10.015], [8.575, 9.473, 11.868], [3.697, 7.984, 10.519], [8.998, 0.038, 9.1], [7.742, 0.388, 11.709], [0.681, 10.143, 12.498], [6.719, 10.214, 6.0], [3.318, 1.574, 5.741], [5.481, 2.404, 7.525], [9.605, 7.06, 12.835], [8.435, 8.197, 12.876], [8.514, 4.124, 6.126], [2.458, 2.257, 12.018], [6.064, 8.851, 5.375], [5.811, 4.258, 11.141], [8.604, 4.771, 12.005], [1.253, 4.799, 7.836], [6.877, 9.832, 16.312], [6.412, 2.462, 21.914], [9.395, 9.473, 19.418], [7.877, 2.459, 23.306], [0.452, 9.469, 18.017], [10.264, 4.2, 20.036], [1.159, 5.962, 21.917], [1.16, 9.466, 21.913], [1.162, 2.465, 21.923], [9.135, 9.475, 21.716], [3.923, 7.716, 23.673], [2.461, 7.979, 16.311], [10.322, 7.562, 16.003], [4.425, 4.43, 15.094], [6.729, 4.207, 23.736], [3.886, 9.476, 21.717], [9.349, 2.435, 19.419], [8.245, 9.022, 16.755], [3.922, 4.214, 23.683], [5.299, 7.71, 22.207], [7.882, 5.959, 23.305], [10.244, 7.696, 19.843], [1.484, 7.714, 23.726], [9.138, 2.463, 21.724], [5.293, 0.712, 22.206], [3.791, 2.834, 15.957], [7.001, 7.588, 12.381], [0.676, 2.432, 18.357], [0.043, 0.715, 22.208], [9.074, 1.091, 17.741], [5.631, 9.431, 19.317], [1.087, 7.531, 17.7], [6.735, 7.71, 23.732], [1.56, 4.287, 18.45], [6.604, 2.109, 13.84], [7.882, 9.464, 23.302], [0.597, 0.918, 16.89], [7.076, 3.237, 15.436], [7.222, 0.677, 15.426], [2.632, 5.962, 23.302], [6.409, 9.461, 21.917], [2.63, 2.463, 23.311], [9.169, 4.214, 23.68], [3.382, 3.863, 19.232], [1.478, 0.712, 23.735], [8.593, 3.781, 17.726], [3.33, 9.572, 14.202], [0.1, 5.744, 17.885], [0.344, 2.191, 15.412], [9.169, 0.711, 23.681], [5.188, 2.596, 17.421], [5.614, 5.934, 17.842], [4.381, 5.897, 19.35], [6.726, 0.712, 23.732], [10.356, 10.157, 15.427], [3.92, 0.715, 23.679], [1.481, 4.216, 23.737], [0.047, 7.715, 22.204], [5.086, 2.637, 19.456], [7.328, 2.082, 17.134], [0.046, 4.211, 22.212], [5.169, 0.726, 20.102], [9.136, 5.965, 21.72], [9.174, 7.716, 23.673], [3.889, 5.96, 21.72], [2.63, 9.467, 23.301], [3.886, 2.467, 21.725], [5.294, 4.208, 22.211], [7.212, 2.367, 19.204], [6.41, 5.958, 21.921], [3.681, 9.531, 16.22], [2.484, 6.308, 18.688], [2.244, 3.85, 16.684], [6.413, 0.105, 17.685], [4.666, 1.744, 14.357], [8.705, 5.915, 19.342], [6.417, 3.462, 12.404], [4.114, 9.195, 18.144], [6.066, 5.725, 15.609], [2.431, 6.68, 11.634], [1.778, 7.697, 14.024], [9.805, 4.032, 10.64], [0.234, 1.904, 13.269], [9.702, 4.313, 15.992], [5.176, 7.606, 20.12], [3.81, 0.297, 12.544], [1.658, 4.719, 11.589], [10.328, 4.588, 13.992], [2.688, 0.833, 16.501], [5.645, 4.401, 20.156], [10.105, 0.707, 20.151]]}, "structure_after_r2SCAN": {"cell_angstrom": [10.5, 10.5, 29.0], "elements": "O O O O Si O Si O O O O O Si O O Si Si Si O Si Si O O O Si O Si O O Si O O O Si O O O O O Si Si O O Si O O O O O Si Si O O O O O O Si Si O Si O O O Si Si O O Si O O Si O Hf Hf O O O O O O O O O O O O Hf O O Hf Hf O O O Hf Hf O O Hf O Hf Hf O Hf Hf Hf Hf O O Hf O Hf O O O O O O O O O O Hf O O O O Hf Hf Hf Hf O O O O Hf O Hf O O Hf O O O O La O O La Hg Hg Hg La Hg O La O O O O O", "tags": "010011110010000101000110111100010010000011101100100010111111000110101101212112222211122112221222111211121121112222121111211121222112122222212111111111111111111111", "positions_angstrom": [[7.958, 3.794, 7.623], [6.297, 8.46, 9.943], [5.118, 6.359, 5.323], [9.864, 5.05, 6.072], [3.119, 9.194, 9.582], [0.55, 3.046, 9.553], [2.869, 3.547, 11.19], [6.318, 0.537, 12.251], [9.252, 0.925, 7.774], [0.346, 1.408, 5.641], [5.977, 5.885, 10.896], [6.62, 9.999, 7.637], [1.799, 3.466, 8.585], [5.679, 4.941, 7.412], [5.818, 0.955, 5.464], [9.654, 9.135, 15.483], [1.825, 1.175, 6.319], [6.889, 7.209, 10.829], [1.164, 7.209, 6.53], [4.845, 2.131, 6.015], [5.746, 4.946, 5.779], [6.332, 3.623, 9.704], [8.547, 1.568, 12.614], [1.703, 10.051, 6.324], [0.671, 9.65, 10.917], [5.922, 9.176, 15.665], [9.35, 5.727, 13.36], [8.227, 6.063, 14.46], [5.318, 7.782, 7.652], [0.31, 5.913, 7.104], [3.46, 8.271, 5.978], [4.353, 4.019, 11.572], [8.858, 8.914, 8.803], [5.643, 9.071, 8.586], [2.258, 10.082, 10.601], [2.117, 8.838, 8.403], [7.311, 4.863, 5.314], [4.976, 3.59, 5.263], [1.847, 2.175, 7.607], [2.095, 8.552, 6.804], [9.519, 7.587, 9.385], [7.972, 9.006, 19.24], [7.857, 0.716, 10.016], [9.296, 1.217, 6.145], [8.607, 9.012, 14.234], [3.087, 3.555, 9.529], [4.357, 10.012, 8.904], [9.771, 6.56, 8.129], [8.353, 6.851, 10.214], [6.4, 3.652, 8.096], [5.002, 7.804, 6.052], [8.697, 2.614, 5.569], [0.298, 8.114, 10.317], [8.28, 0.032, 5.595], [10.369, 0.195, 9.997], [8.588, 9.533, 11.724], [3.74, 8.014, 10.474], [9.027, 0.038, 9.093], [7.808, 0.477, 11.639], [0.663, 9.912, 12.491], [6.719, 10.214, 6.0], [3.318, 1.574, 5.741], [5.481, 2.404, 7.525], [9.758, 7.246, 12.743], [8.533, 8.316, 12.809], [8.514, 4.124, 6.126], [2.435, 2.207, 11.977], [6.064, 8.851, 5.375], [5.893, 4.265, 11.146], [8.743, 4.918, 12.088], [1.253, 4.799, 7.836], [7.158, 10.053, 16.223], [6.852, 2.753, 21.784], [9.762, 9.779, 19.343], [8.316, 2.751, 23.176], [0.745, 9.744, 17.853], [10.658, 4.486, 19.905], [1.598, 6.254, 21.787], [1.599, 9.758, 21.784], [1.601, 2.756, 21.794], [9.574, 9.766, 21.586], [4.363, 8.007, 23.543], [2.785, 8.17, 16.363], [10.634, 7.869, 15.742], [4.748, 4.38, 14.859], [7.169, 4.499, 23.606], [4.326, 9.768, 21.587], [9.683, 2.72, 19.341], [8.518, 9.214, 16.644], [4.361, 4.505, 23.553], [5.739, 8.002, 22.077], [8.321, 6.25, 23.175], [10.662, 7.986, 19.677], [1.924, 8.006, 23.596], [9.577, 2.754, 21.594], [5.733, 1.004, 22.076], [4.011, 2.968, 15.934], [7.087, 7.658, 12.389], [1.001, 2.708, 18.228], [0.483, 1.006, 22.078], [9.384, 1.315, 17.668], [5.992, 9.696, 19.255], [1.409, 7.764, 17.758], [7.174, 8.001, 23.602], [1.883, 4.573, 18.408], [6.783, 2.252, 13.86], [8.321, 9.755, 23.173], [0.885, 1.173, 16.871], [7.362, 3.413, 15.355], [7.543, 0.874, 15.338], [3.071, 6.254, 23.173], [6.848, 9.753, 21.787], [3.07, 2.755, 23.181], [9.609, 4.505, 23.55], [3.693, 4.152, 19.194], [1.917, 1.003, 23.605], [8.92, 4.012, 17.656], [3.428, 9.467, 14.048], [0.407, 6.046, 17.746], [0.799, 2.411, 15.33], [9.608, 1.003, 23.551], [5.456, 2.782, 17.357], [5.799, 6.181, 17.651], [4.712, 6.164, 19.276], [7.166, 1.004, 23.602], [10.551, 10.465, 15.259], [4.359, 1.006, 23.549], [1.92, 4.507, 23.608], [0.486, 8.006, 22.074], [5.402, 2.918, 19.405], [7.629, 2.323, 17.091], [0.485, 4.503, 22.082], [5.568, 1.002, 19.99], [9.576, 6.256, 21.59], [9.613, 8.007, 23.543], [4.328, 6.251, 21.59], [3.07, 9.758, 23.171], [4.326, 2.758, 21.595], [5.733, 4.5, 22.081], [7.547, 2.619, 19.125], [6.85, 6.249, 21.791], [3.986, 9.702, 16.207], [2.774, 6.591, 18.716], [2.618, 4.151, 16.653], [6.732, 0.319, 17.596], [4.876, 1.69, 14.364], [9.01, 6.218, 19.287], [6.612, 3.548, 12.37], [4.431, 9.493, 18.086], [6.19, 5.918, 15.45], [2.724, 6.45, 11.124], [1.617, 8.348, 14.161], [9.893, 4.092, 10.742], [0.304, 1.703, 13.375], [10.001, 4.521, 15.932], [5.606, 7.846, 19.979], [4.017, 0.439, 12.537], [1.84, 4.752, 11.6], [10.613, 4.923, 13.983], [2.964, 0.984, 16.416], [6.031, 4.702, 20.004], [10.52, 1.005, 20.015]]}, "run_times": ["melt and quench of 2 cells with the learned potential PET-MAD, 64 runs (162 atoms): 2,483 to 5,645 s each on 4 vCPUs (AMD EPYC, Intel Xeon).", "r²SCAN relaxation, 117 runs (162 atoms): 129 to 1,489 s each on 16 vCPUs (AMD EPYC, Intel Xeon).", "HSE06 single point, 3 runs (162 atoms): 426 to 849 s each on 16 vCPUs (AMD EPYC, Intel Xeon)."]}